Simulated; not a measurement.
{"formula": "Na2EuInSb2", "space_group": "Pmc2_1", "property": "magnetic ordering temperature, exchange couplings and magnons", "method": {"name": "r²SCAN+U (U = 5.4 eV on Eu) linear response, with a classical Monte Carlo", "program": "The DFT code and UppASD 6.0.2"}, "notes": ["These values belong to the calculated collinear order, which may well not be the real one, and another order would have others.", "The spins are turned slightly, with all the electrons free to relax, and the energy is mapped on E = −Σ J e·e over pairs of unit vectors, so a positive J favours parallel spins.", "The model leaves out anisotropy, which can hold a collinear order against a small gain.", "The Curie–Weiss temperature is much rougher than an ordering temperature, and can have the wrong sign where couplings compete.", "A coupling's neighbours are the number of such pairs that an atom of its first site has, on average.", "The values leave out spin–orbit coupling.", "The remaining notes are on the crystal's structure and ground state.", "r²SCAN can make the volume of a compound of divalent Eu 5% too small."], "caution": "Some of these results are doubtful; see the notes after them.", "values": {"neel_temperature_K": null, "mean_field_temperature_K": null, "curie_weiss_temperature_K": -11, "model_keeps_the_order": false, "magnon_bandwidth_meV": null, "mean_spins_with_what_they_induce_μB": {"Eu": 7.14}, "chief_couplings": [{"pair": "Eu–Eu", "distance_Å": 4.42, "neighbours": 2, "spins": "opposed", "J_meV": -0.28}, {"pair": "Eu–Eu", "distance_Å": 4.56, "neighbours": 2, "spins": "parallel", "J_meV": 0.87}, {"pair": "Eu–Eu", "distance_Å": 6.35, "neighbours": 4, "spins": "opposed", "J_meV": -1.54}, {"pair": "Eu–Eu", "distance_Å": 8.59, "neighbours": 2, "spins": "parallel", "J_meV": 0.61}, {"pair": "Eu–Eu", "distance_Å": 9.13, "neighbours": 2, "spins": "parallel", "J_meV": -0.13}, {"pair": "Eu–Eu", "distance_Å": 9.13, "neighbours": 2, "spins": "opposed", "J_meV": 0.1}, {"pair": "Eu–Eu", "distance_Å": 9.73, "neighbours": 4, "spins": "parallel", "J_meV": 0.26}]}, "structure": {"cell": {"a": 4.561, "b": 9.098, "c": 8.592}, "sites": [["Na", "2a", 0, 0.1797, 0], ["Na", "2b", 0.5, 0.0836, 0.321], ["Eu", "2a", 0, 0.4429, 0.3984], ["In", "2b", 0.5, 0.3031, 0.7374], ["Sb", "2a", 0, 0.1418, 0.6092], ["Sb", "2b", 0.5, 0.3934, 0.1236]], "relaxed_in": "r²SCAN+rVV10", "starting_structure": "a calculated one, made by putting other elements into a structure from the Materials Project or the Crystallography Open Database and relaxing it with the learned potential PET-OMat"}, "ground_state": {"method": "r²SCAN+rVV10", "program": "dft", "energy_above_hull_meV_per_atom": 58, "magnetic_order": "antiferromagnetic"}, "notes_on_the_results": {"notes": ["Europium's couplings are weak, so they can be sensitive to the PAW data, to the U, and to the orbitals on which that acts, which here are orthogonalised pseudo-atomic ones.", "In this calculation it is a metal.", "All of one atom's couplings add up to: Eu +8.85 meV. In such a sum each counts as positive where it favours this order. The model fades them out between 12 and 24 Å, and each sum is of the faded ones, though the chief couplings are given whole. In the model, parallel spins lie 5.9 meV per spin above this order, with the structure held.", "Cooled in UppASD, the model ends in another collinear order, 0.87 meV per spin below this order. That gain is 16.4% of the cooled state's energy. In that state the Eu–Eu pairs at 10.21 Å that are opposed in this order have a mean cosine of +1.00, and the Eu–Eu pairs at 13.32 Å that are parallel in this order have a mean cosine of −1.00.", "In a classical Monte Carlo (UppASD) the cooled state orders at 30 K, against 41 K in mean field. Since that state isn't the collinear order that was calculated, neither of its temperatures is given as a value. Couplings from small turns may not hold so far from the calculated order, so they suggest only that turning some spins would lower it.", "The response is on a k-mesh of 256 points, with a smearing of 0.1 eV.", "A metal's distant couplings converge slowly. In our test on 142 metals of up to 16 atoms, by the force theorem, a k-mesh 1.5 times as fine, with the couplings faded out by 36 Å, changed the mean-field temperature by a median 1%. It changed those stiffnesses and magnon speeds that we would give as values by a median 3%, and one in ten by over 14%, and it reversed the order's stability against small turns in 9 of the metals.", "The remaining notes are on the crystal's structure and ground state.", "r²SCAN puts europium's filled 4f states too high, which often closes a gap. In that functional the crystal's electrons nearly fill whole bands, so the real one may well be a semiconductor.", "r²SCAN+rVV10 can choose the wrong magnetic order in a metal."]}, "run_times": {"this_property": ["r²SCAN+U single point (12 atoms, 54 k-points, spin-polarised, light settings): 57 s on 4 vCPUs (Intel Xeon).", "r²SCAN+U single point with exchange couplings (12 atoms, 256 k-points, spin-polarised): 6.2 min on 60 vCPUs (Intel Xeon).", "UppASD, classical Heisenberg Monte Carlo temperature scan with the model's ground state (2 spins and 328 couplings per cell, supercells of some thousands of spins): 4.7 min on 2 vCPUs (Intel Xeon).", "Together these used 6.4 vCPU-hours."]}}